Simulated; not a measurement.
{"formula": "Zr5Al4", "space_group": "P6_3/mcm", "property": "surface energy and work function", "of": {"face": "(0 0 0 1)", "termination": "half a plane of Zr2Al, with Zr3Al3 at 1.45 Å beneath it as cut"}, "method": {"name": "r²SCAN on a slab", "program": "dft", "known_error": "In our r²SCAN tests, work functions were 0.2 eV too low on average and up to 0.7 (37 faces of 16 crystals), and five elements' mean surface energies within 21% of measurement; compounds' are untested."}, "notes": ["The surface stress is rough: in our test on one face of a metal, it went from 0.8 to 1.9 N/m with the mesh and the thickness.", "The cut leaves half of one plane on each side, and a face that ends in a whole plane can have very different values.", "The cut breaks 24.3 Zr–Al (2.85 to 3.04 Å), 13.0 Zr–Zr (2.90 to 3.34 Å) and 1.6 Al–Al (2.90 Å) bonds per nm², for the two new faces together.", "The slab is bare and stoichiometric. A learned potential (PET-OMat) chose its cut and starting positions, from which r²SCAN relaxed it, with its middle held. A reconstruction may have been missed, and no other thickness was tried."], "structure": {"cell": {"a": 8.441, "c": 5.794}, "sites": [["Zr", "4d", "1/3", "2/3", 0], ["Zr", "6g", 0.2902, 0, 0.25], ["Al", "2b", 0, 0, 0], ["Al", "6g", 0.63, 0, 0.25]], "relaxed_in": "r²SCAN", "starting_structure": "a calculated one from the Materials Project", "slab": {"atoms": 72, "thickness_A": 11.6, "surface_cell": {"a": 8.44, "b": 14.62, "gamma": 90.0}}}, "values": {"surface_energy_J_per_m2": 1.92, "work_function_eV": 3.54, "tensile_surface_stress_averaged_over_directions_N_per_m": 1.5, "outer_atoms_move_out_from_slab_middle_A": {"Zr": -0.12, "Al": -0.06}}, "ground_state": {"method": "r²SCAN", "program": "dft", "energy_above_hull_meV_per_atom": 64, "magnetic_order": "none"}, "notes_on_the_results": {"notes": ["Another cut of this face gives 1.93 J/m², as the mean of its two sides."]}, "run_times": {"this_property": ["The learned potential PET-OMat, first guess at the structure, which DFT may not use (18 atoms): 10 s on 4 vCPUs (Intel Xeon).", "The learned potential PET-OMat, screening and relaxations of candidate slabs, 4 runs: from 85 s (at most 112 atoms, 1 face) to 5.6 min (at most 112 atoms, 11 faces) on 16 vCPUs, summing to 11 min.", "r²SCAN relaxation in a fixed cell, 5 runs (cell with vacuum): from 24 s (36 atoms, 35 k-points, 5 steps) to 4.1 min (108 atoms, 10 k-points, 6 steps) on 16 vCPUs (AMD EPYC), summing to 10 min.", "r²SCAN single point, 10 runs: from 14 s (18 atoms, 588 k-points) to 2.5 min (108 atoms, 21 k-points, cell with vacuum) on 16 vCPUs (AMD EPYC), summing to 11 min.", "Together these used 8.5 vCPU-hours.", "These runs were for 5 cuts of its faces together."]}}